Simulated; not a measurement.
{"formula": "SnBi2As3", "space_group": "I4/mmm", "property": "orbital make-up of the electronic states", "method": {"name": "r²SCAN+rVV10, with Löwdin's projections of the states", "program": "our DFT code", "known_error": "In our tests on 61 crystals, our DFT code and VASP agreed within 0.05 eV on a centre and 1 point on a share nine times in ten, but another choice of orbitals often changes a share by 10 to 60% of itself, and typically moves a centre by 0.1 eV, or by 0.3 for an early metal's d and 0.7 for a metal's p."}, "notes": ["Our DFT code projects the states on free atoms' orbitals, made orthogonal by Löwdin's method, and our own script averages over energy, so counts and shares are approximate.", "A shell's centre is the mean energy of the middle 80% of its filled states, over all its element's atoms, and its marks are the means around their 10% and 90% points. Its count includes its share of the bonds, so a formally empty shell has one too.", "Energies are from the Fermi level, and states are counted down to −17 eV. A shell may have gaps between its marks, so its centre is a mean and needn't be a level. Weight in a distant band can pull a mark far out, and the centre too.", "Densities of states are of both spins, and are converged to about 5%, except beside narrow peaks and in dips. Those at the Fermi level are averaged over about 0.1 eV, so beside a steep edge they take in its tail.", "The rest of the states lies in shells that aren't named, such as most elements' outer s, or in no orbital, as between the atoms.", "These states are calculated without spin–orbit coupling, which would split Bi 6p and Sn 5p."], "structure": {"cell": {"a": 4.166, "c": 17.678}, "sites": [["Sn", "2a", 0, 0, 0], ["Bi", "4e", 0, 0, 0.3338], ["As", "2b", 0, 0, 0.5], ["As", "4e", 0, 0, 0.1629]], "relaxed_in": "r²SCAN+rVV10", "starting_structure": "a calculated one from the Alexandria database"}, "values": {"filled_shells": {"Sn 5s": {"electrons_per_atom": 1.6, "centre_eV": -6.76, "lower_mark_eV": -10.8, "upper_mark_eV": -1.8}, "Sn 5p": {"electrons_per_atom": 2.1, "centre_eV": null, "lower_mark_eV": null, "upper_mark_eV": -1.1}, "Bi 6s": {"electrons_per_atom": 1.9, "centre_eV": -10.91, "lower_mark_eV": -13.4, "upper_mark_eV": -4.6}, "Bi 6p": {"electrons_per_atom": 2.6, "centre_eV": -3.86, "lower_mark_eV": null, "upper_mark_eV": -1.2}, "As 4s": {"electrons_per_atom": 1.7, "centre_eV": -10.66, "lower_mark_eV": -13.0, "upper_mark_eV": -5.6}, "As 4p": {"electrons_per_atom": 3.6, "centre_eV": -2.93, "lower_mark_eV": -7.3, "upper_mark_eV": -0.8}}, "states_at_the_fermi_level_per_eV_per_atom": 0.39, "mean_states_per_eV_per_atom_in_ranges_from_the_fermi_level": {"−1.5 to 0 eV": 0.47, "−0.3 to 0 eV": 0.3, "0 to 0.3 eV": 0.44, "0 to 1.5 eV": 0.4}, "shares_at_the_fermi_level_percent": {"As 4p": 51, "Bi 6p": 20, "Sn 5s": 11, "Sn 5p": 9, "As 4s": 3, "Bi 6s": 3, "the rest": 3}, "states_at_the_fermi_level_per_eV_per_atom_of_its_element": {"Sn 5s": 0.27, "Sn 5p": 0.2, "Bi 6s": 0.033, "Bi 6p": 0.23, "As 4s": 0.025, "As 4p": 0.39}}, "ground_state": {"method": "r²SCAN+rVV10", "program": "our DFT code", "energy_above_hull_meV_per_atom": 52, "magnetic_order": "none"}, "notes_on_the_results": {"notes": ["Part of Sn 5p lies far down, among the s bands, which pull its lower mark down to −11.5 eV, and can pull its centre too, which comes out at −4.04 eV, so neither is given as a value.", "Part of Bi 6p lies far down, among the s bands, which pull its lower mark down to −10.1 eV, so that isn't given as a value.", "Within 1.5 eV of the Fermi level the density of states, per eV and atom and averaged over about 0.1 eV, is highest (0.61) at −1.30 eV. Within 1.5 eV of the Fermi level it is lowest (0.22) at +0.40 eV.", "The remaining notes are on the crystal's structure and ground state.", "Spin–orbit coupling takes the ground state's density of states at the Fermi level from 0.39 to 0.52 per eV per atom."]}, "run_times": {"this_property": ["Our DFT code, r²SCAN+rVV10 single point with density of states (6 atoms, 9×9×9 k-mesh, 16×16×16 k-mesh for the density of states): 20 s on 16 vCPUs (AMD EPYC)."]}}